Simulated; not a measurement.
{"formula": "Eu3RuO7", "space_group": "Cmcm", "property": "Mössbauer parameters", "of": {"nucleus": "99Ru"}, "method": {"name": "r²SCAN", "program": "dft", "known_error": "In our tests its isomer shifts missed 11 measured ones by 0.06 mm/s on average, of a range of 1.9."}, "notes": ["The parameters are for atoms at rest. Velocities are for the γ ray of 89.4 keV. The coupling is eQVzz, for the excited level's tabulated quadrupole moment Q of +231 mb (Stone, IAEA, INDC(NDS)-0833, 2021).", "The hyperfine field rests on the calculated magnetic order, leaves out its orbital and dipolar parts, which can be as large, and isn't given as a value. In our tests on two oxides, with parallel spins, it was 0.9 and 2.9 times the measured one.", "The isomer shift is against Ru metal, from the density at the nucleus by a straight line that is fitted to the measured shifts of 11 sites. Four of those are complex ions, which we calculated in salts of our own choice. We haven't compared this nucleus's calculated couplings with measured ones.", "Spin–orbit coupling is left out, which can move the gradients at and beside Eu. In our tests it moved some heavy elements' by next to nothing, and Bi's in Bi₂Se₃ by over half.", "The gradients are those of the magnetic state, whose order, uneven filling of the orbitals or slight distortion can give a site a gradient or an asymmetry that the structure's symmetry forbids.", "The gradient at Ru depends on how its open d shell is filled, which spin–orbit coupling, left out here, can change. In our tests on four salts of Fe with nearly degenerate d orbitals, the splittings were mostly 1.6 to 3 times too large.", "The remaining notes are on the crystal's structure and ground state.", "r²SCAN puts Eu's filled 4f levels too high, which narrows the gap of a compound of divalent Eu or closes it, and its volume can be 5% too small. It also binds trivalent Eu too weakly, by about 0.6 eV for each Eu atom beyond its usual error, in our test against measurement.", "Beside the open 4f shell of trivalent Ce, Eu or Yb, the gap in r²SCAN usually opens at the 4f levels, and was 4 to 8 times too narrow in our tests on five oxides.", "r²SCAN can choose the wrong magnetic order, or give one to a crystal that really has none."], "caution": "The crystal's structure or ground state is in some doubt; see the notes after the results.", "values": {"sites": {"Ru": {"isomer_shift_mm_per_s": 0.05, "quadrupole_coupling_mm_per_s": 0.49, "Vzz_1e21_V_per_m2": 6.38, "asymmetry": 0.01, "Vzz_axis": "towards a neighbouring O", "contact_hyperfine_field_T": null}}}, "structure": {"cell": {"a": 10.734, "b": 7.251, "c": 7.468}, "sites": [["Eu", "4a", 0, 0, 0], ["Eu", "8g", 0.2261, 0.3017, 0.25], ["Ru", "4b", 0, 0.5, 0], ["O", "4c", 0, 0.4172, 0.25], ["O", "8g", 0.1309, 0.0279, 0.25], ["O", "16h", 0.1263, 0.3118, 0.539]], "relaxed_in": "r²SCAN", "starting_structure": "a measured one from the Crystallography Open Database"}, "ground_state": {"method": "r²SCAN", "program": "dft", "energy_above_hull_meV_per_atom": 0, "magnetic_order": "antiferromagnetic"}, "notes_on_the_results": {"notes": ["At Ru the calculation gives a contact hyperfine field of size 46.6 T.", "By Löwdin's projections, Ru's d orbitals hold 5.95 electrons, and dxy + dx²−y² − (dxz + dyz)/2 − dz² is +0.02, with z along the axis of Vzz. These counts move charge from anions to cations, so they compare only between sites with like neighbours, and to about 0.03 electron. A positive imbalance makes Vzz more positive, but uneven p orbitals, which aren't counted, often outweigh it.", "The remaining notes are on the crystal's structure and ground state.", "Its Eu has a moment of about 6 μB, which marks it as trivalent, or nearly so. The real trivalent ion has no moment in its ground state, since its orbital moment, which is left out here, cancels its spin. r²SCAN also puts its one empty majority-spin 4f level at or just above the Fermi level, which closes any real gap or makes it far too narrow.", "The ground state leaves out spin–orbit coupling, which is strong on Ru, and can change or remove the moments, and with them the order and any gap."]}, "run_times": {"this_property": ["r²SCAN single point with electric field gradients (44 atoms, 64 k-points, spin-polarised): 2.8 min on 16 vCPUs (AMD EPYC).", "r²SCAN single point (44 atoms, 64 k-points, spin-polarised): 3.1 min on 16 vCPUs (AMD EPYC).", "Together these used 95 vCPU-minutes."]}}